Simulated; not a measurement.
{"formula": "RbSrInO3", "space_group": "Cmcm", "property": "effective masses", "method": {"name": "r²SCAN without spin–orbit coupling or phonons, as the bare bands' conductivity masses, averaged over each edge's carriers at 300 K", "program": "The DFT code and BoltzTraP2 26.3.1", "known_error": "In our tests against HSE06 with spin–orbit coupling, r²SCAN's mean masses were 8% off for the electrons of 12 semiconductors and 13% off for the holes of nine, which were mostly too light."}, "notes": ["A carrier's mass is the harmonic mean over directions.", "The distance to the next band is the least at one k-point, among the states within 0.1 eV of the edge.", "Coordinates of k are in the reciprocal axes of the conventional cell.", "The remaining notes are on the crystal's structure and ground state.", "The gap in r²SCAN is typically 20 to 30% too narrow, by our tests."], "values": {"electron_mass_mₑ": 0.39, "electron_masses_by_direction_mₑ": {"along c": 0.38, "along b": 0.38, "along a": 0.41}, "electron_density_of_states_mass_mₑ": 0.39, "effective_density_of_conduction_states_at_300_K_per_cm3": 6.1e+18, "conduction_bottom_at": "Γ", "distance_to_the_next_conduction_band_eV": 2.87, "hole_mass_mₑ": 2.7, "hole_masses_by_direction_mₑ": {"along c": 1.1, "along a": 10, "along b": 11}, "hole_density_of_states_mass_mₑ": 6.5, "effective_density_of_valence_states_at_300_K_per_cm3": 4.2e+20, "valence_top_at": "near k = (0.33, 0, 0)", "distance_to_the_next_valence_band_eV": 0.01}, "structure": {"cell": {"a": 6.127, "b": 12.165, "c": 6.038}, "sites": [["Rb", "4c", 0, 0.2448, 0.25], ["Sr", "4c", 0, 0.5814, 0.25], ["In", "4c", 0, 0.9417, 0.25], ["O", "4c", 0, 0.7736, 0.25], ["O", "8e", 0.2289, 0, 0]], "relaxed_in": "r²SCAN", "starting_structure": "a calculated one, made by putting other elements into a structure from the Materials Project or the Crystallography Open Database and relaxing it with the learned potential PET-OMat"}, "ground_state": {"method": "r²SCAN", "program": "dft", "energy_above_hull_meV_per_atom": 35, "magnetic_order": "none"}, "run_times": {"this_property": ["r²SCAN single point with band energies, 3 runs (12 atoms, 48 k-points): from 7 s (bands at 1 k-point) to 15 s (bands at 39 k-points) on 4 vCPUs, summing to 32 s.", "r²SCAN single point with band energies, 4 runs (12 atoms, 48 k-points): from 7 s to 14 s (both of those: bands at 320 k-points) on 16 vCPUs, summing to 42 s.", "BoltzTraP2, band interpolation and Boltzmann transport (12 atoms, 9 bands, 594 irreducible k-points): 18 s on 4 vCPUs (Intel Xeon).", "Together these used 15 vCPU-minutes."]}}